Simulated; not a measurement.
{"formula": "GeTe", "space_group": "R3m", "property": "relaxed structure and ground state", "method": {"name": "BLYP", "program": "dft", "in_general": "The crystal is relaxed with density functional theory in a plane-wave PAW code, using BLYP, a GGA functional, with spin. DFT starts from a learned potential's guess (PET-MAD or PET-OMat) where that lies near the starting structure, and from the starting structure too where the guess goes far. A few collinear magnetic orders are tried wherever a moment survives, and the relaxation keeps the starting symmetry unless such an order lowers it. All this is at 0 K, for perfectly ordered crystals, without zero-point energy, spin–orbit coupling, a Hubbard U or long-range dispersion forces.", "caveats": ["Spin–orbit coupling, which is left out, may narrow this gap. In our tests on 257 tellurides, pooled over methods from PBE and r²SCAN to hybrids and G₀W₀, it took 0.2 eV off the gap in the median, and up to 0.6."]}, "caution": "Some of these results are doubtful; see the notes after them.", "structure": {"cell": {"a": 4.285, "c": 12.873}, "sites": [["Ge", "3a", 0, 0, 0], ["Te", "3a", 0, 0, 0.4461]], "relaxed_in": "BLYP", "starting_structure": "a calculated one from the Materials Project", "before_relaxation": {"space_group": "R3m", "cell": {"a": 4.189, "c": 11.037}, "sites": [["Ge", "3a", 0, 0, 0], ["Te", "3a", 0, 0, 0.4634]]}}, "values": {"volume_Å3_per_atom": 34.11, "density_g_per_cm3": 4.87, "formation_energy_eV_per_atom": -0.096, "band_gap_eV": 0.63, "least_direct_gap_eV": 1.13, "magnetic_order": "none"}, "notes_on_the_results": {"notes": ["Relaxed GeTe: space group R3m, 2 atoms in the primitive cell, 34.11 Å³ per atom, 4.87 g/cm³", "Neighbours: Ge has 3 Te at 2.87 Å [GeTe₃ trigonal pyramid]. Te has 3 Ge at 2.87 Å.", "The strongest bonds, judged by their lengths, form layers, and the shortest contact between those is Ge–Te at 3.77 Å.", "Formation energy: −0.096 eV per atom, from Ge (space group Fd-3m) and trigonal Te (space group P3_121).", "Magnetism: no moments survive from a start with parallel spins.", "Band gap (BLYP): 0.63 eV, indirect, from a point near k = (0.08, 0.05, 1.33) to a point near k = (0.41, 0, 0.52). The least direct gap is 1.13 eV, at a point near k = (0.3, 0, 0.64). Spin–orbit coupling, which is left out, may narrow this gap. In our tests on 257 tellurides, pooled over methods from PBE and r²SCAN to hybrids and G₀W₀, it took 0.2 eV off the gap in the median, and up to 0.6. Here k is in the reciprocal axes of the conventional cell."], "on_the_method": {"caveats": ["Its layers, chains or molecules are all but unbound in this functional, so its volume probably depends on where the relaxation stopped."]}}, "run_times": {"this_calculation": ["BLYP single point (2 atoms, 196 k-points, spin-polarised): 3 s on 4 vCPUs (AMD EPYC).", "BLYP relaxation, 3 runs (2 atoms): from 6 s (7×7×7 k-mesh, 12 steps) to 7 s (675 k-points, 7 steps) on 4 vCPUs (AMD EPYC), summing to 19 s.", "BLYP single point with band energies, 4 runs (2 atoms, 432 k-points): from 3 s (bands at 31 k-points) to 5 s (bands at 211 k-points) on 4 vCPUs (AMD EPYC), summing to 16 s.", "Together these used 2.5 vCPU-minutes."]}}